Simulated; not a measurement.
{"formula": "C32H28Ag2F2N2O4", "space_group": "P-1", "property": "Bader charges", "method": {"name": "r²SCAN+rVV10, with Bader's analysis of the density", "program": "our DFT code", "known_error": "In our tests on over 100 crystals, our DFT code's and VASP's mean charges of an element differed by 0.01 e in the median, and by about 0.3 e at most, in perchlorates, where our DFT code's match a calculation with all the electrons."}, "notes": ["Sites are numbered by element in the order of the structure's list, and are given only where an element's atoms differ by 0.05 e or more.", "A Bader charge is not an oxidation state: in a salt it's usually smaller, and in an alloy it also counts how the atoms share the space.", "Our own script averages the atoms' charges, and gives any maximum of the density on a bond between two like atoms of a non-metal or metalloid to those atoms.", "The remaining notes are on the crystal's structure and ground state.", "r²SCAN+rVV10 puts Cu's and Ag's filled d levels too high, so such a compound's gap is typically 0.6 to 1.1 eV too narrow, and can close."], "structure": {"cell": {"a": 5.4, "b": 9.395, "c": 13.33, "alpha": 84.56, "beta": 85.42, "gamma": 81.65}, "sites": [["Ag", "2i", 0.2573, 0.0812, 0.491], ["C", "2i", 0.0823, 0.5563, 0.4785], ["C", "2i", 0.1113, 0.6955, 0.136], ["C", "2i", 0.0855, 0.3102, 0.2936], ["C", "2i", 0.1334, 0.7721, 0.2182], ["C", "2i", 0.1677, 0.6372, 0.5604], ["C", "2i", 0.285, 0.8976, 0.7799], ["C", "2i", 0.3066, 0.9067, 0.8824], ["C", "2i", 0.3068, 0.5927, 0.1045], ["C", "2i", 0.2976, 0.238, 0.2343], ["C", "2i", 0.2882, 0.2315, 0.1307], ["C", "2i", 0.3562, 0.7508, 0.2672], ["C", "2i", 0.3888, 0.8377, 0.3528], ["C", "2i", 0.4813, 0.8266, 0.7227], ["C", "2i", 0.5213, 0.8409, 0.9283], ["C", "2i", 0.4484, 0.3525, 0.7647], ["C", "2i", 0.5261, 0.5671, 0.1554], ["O", "2i", 0.1988, 0.9191, 0.3865], ["O", "2i", 0.394, 0.1775, 0.6158], ["N", "2i", 0.0464, 0.2809, 0.3884], ["H", "2i", 0.023, 0.1538, 0.7536], ["H", "2i", -0.0442, 0.3911, 0.2523], ["H", "2i", 0.0192, 0.3656, 0.5755], ["H", "2i", 0.0601, 0.2854, 0.903], ["H", "2i", 0.1158, 0.9446, 0.7439], ["H", "2i", 0.1534, 0.9627, 0.9276], ["H", "2i", 0.2499, 0.5047, 0.4373], ["H", "2i", 0.2755, 0.5615, 0.6141], ["H", "2i", 0.2898, 0.714, 0.5254], ["H", "2i", 0.2868, 0.5325, 0.0409], ["H", "2i", 0.2765, 0.3674, 0.7262], ["H", "2i", 0.3223, 0.5147, 0.8678], ["H", "2i", 0.4644, 0.8187, 0.6429], ["H", "2i", 0.5399, 0.8433, 0.0085], ["F", "2i", 0.0819, 0.2984, 0.0856]], "relaxed_in": "r²SCAN+rVV10", "starting_structure": "a measured one from the Crystallography Open Database"}, "values": {"mean_charges_e": {"Ag": 0.64, "C": 0.19, "O": -1.23, "N": -1.25, "H": 0.05, "F": -0.7}, "charges_of_unlike_sites_e": {"C1": 0.02, "C2": -0.04, "C3": 0.75, "C4": -0.04, "C5": 0.35, "C6": -0.01, "C7": -0.02, "C8": -0.05, "C9": 0.03, "C10": 0.46, "C11": -0.03, "C12": 1.7, "C13": -0.03, "C14": 0.01, "C15": -0.05, "C16": -0.05, "H1": 0.09, "H2": 0.06, "H3": 0.03, "H4": 0.06, "H5": 0.08, "H6": 0.05, "H7": 0.01, "H8": 0.01, "H9": 0.04, "H10": 0.05, "H11": 0.07, "H12": 0.05, "H13": 0.06, "H14": 0.08}, "mean_basin_volumes_Å3": {"Ag": 20.3, "C": 10.2, "O": 15.1, "N": 13.4, "H": 6.4, "F": 15.1}}, "ground_state": {"method": "r²SCAN+rVV10", "program": "our DFT code", "energy_above_hull_meV_per_atom": 235, "magnetic_order": "none"}, "notes_on_the_results": {"notes": ["The remaining notes are on the crystal's structure and ground state.", "Its volume ends 9% smaller and its cell's b ends 9% shorter than in the measured structure from which it began. The calculation leaves out thermal and zero-point expansion."]}, "run_times": {"this_property": ["Our DFT code, r²SCAN+rVV10 single point with Bader charges (70 atoms, 60 k-points): 40 s on 16 vCPUs (AMD EPYC)."]}}